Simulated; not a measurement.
{"formula": "C4H6AgN3", "space_group": "I-42d", "property": "large polarons", "method": {"name": "r²SCAN+rVV10, by Fröhlich's model and Feynman's solution of it, from the band masses, the Born charges and the vibrations at Γ, with the response to a field in r²SCAN", "program": "dft", "known_error": "In our tests on six simple semiconductors and halides, the electrons' coupling lay within 20% of the value that follows from measurements in five (listed by Devreese, arXiv:cond-mat/0004497) and was half of it in CuCl (whose measured phonon we took from memory), and holes, edges of d or f bands and compounds of Pb, Bi or Po weren't tested."}, "notes": ["Masses are in electron masses, at the polar phonons' energy from each band edge, and α is the Fröhlich coupling. The model leaves out short-range forces, which can trap a carrier whatever its α.", "Here k is in the reciprocal vectors of the cell that is given.", "The remaining notes are on the crystal's structure and ground state.", "The gap in r²SCAN+rVV10 is typically 20 to 30% too narrow, by our tests."], "caution": "Some of these results are doubtful; see the notes after them.", "values": {"electron_frohlich_coupling": null, "electron_polaron_binding_meV": null, "electron_polaron_mass_m_e": null, "hole_frohlich_coupling": null, "hole_polaron_binding_meV": null, "hole_polaron_mass_m_e": null, "mean_longitudinal_polar_phonon_meV": null}, "structure": {"cell": {"a": 14.864, "c": 4.901}, "sites": [["Ag", "8d", 0.1836, 0.25, 0.125], ["C", "16e", 0.0027, 0.639, 0.5018], ["C", "16e", 0.0325, 0.7025, 0.2869], ["N", "8d", 0.0233, 0.25, 0.125], ["N", "16e", 0.1183, 0.7194, 0.2301], ["H", "16e", 0.0483, 0.17, 0.6186], ["H", "16e", 0.0278, 0.0789, 0.8372], ["H", "16e", 0.0597, 0.619, 0.6281]], "relaxed_in": "r²SCAN+rVV10", "starting_structure": "a measured one from the Crystallography Open Database"}, "ground_state": {"method": "r²SCAN+rVV10", "program": "dft", "energy_above_hull_meV_per_atom": 179, "magnetic_order": "none"}, "notes_on_the_results": {"notes": ["A polar vibration is so soft that the coupling depends on small errors in the forces. The lowest polar one lies at 24 cm⁻¹, and its kinetic energy is 40% C, 25% H, 23% N and 12% Ag. Adding (2.5 meV)² to the square of each vibration's energy changes the coupling by more than our limit of 8%.", "ε∞ is 3.05 and ε₀ is too large to be sure of, and 1/ε∞ − 1/ε₀, as a mean over directions, is 0.0851. The longitudinal polar modes that screen most lie between 3 and 42 meV. One mean stands for them only roughly. Of all this, only ε∞ counts as a value.", "Electrons, at the zone-boundary point k = (0.5, 0, 0.5): the conductivity mass is 1.2, and α uses ⟨√m⟩² = 5.2. Summed over the polar modes, α is 8.26, and with a mean phonon of 11 meV the length √(ħ/2mω) is 8.0 Å. The polaron is bound by 116 meV, and its mass is 63. By direction and band, the masses run from about 1.5 to 45 or more, so one mass stands for them only roughly. The polaron's binding and mass are unsure, since so strongly coupled a carrier may well trap itself and hop, which a large polaron's model doesn't describe. None of these numbers for the electrons counts as a value, since they rest on that soft vibration, and since in some directions their band turns back short of the energy at which its mass is fitted, which can make the conductivity mass several times too light.", "Holes, at Γ: the conductivity mass is 3.1, and α uses ⟨√m⟩² = 3.9, over 2 bands. Summed over the polar modes, α is 6.92, and with a mean phonon of 12 meV the length √(ħ/2mω) is 9.2 Å. The polaron is bound by 92.8 meV, and its mass is 63. The bands' mixing, which is left out, would make the polaron heavier. By direction and band, the masses run from about 2.0 to 31 or more, so one mass stands for them only roughly. The polaron's binding and mass are unsure, since so strongly coupled a carrier may well trap itself and hop, which a large polaron's model doesn't describe. None of these numbers for the holes counts as a value, since they rest on that soft vibration.", "The lowest vibration at Γ, at 14 cm⁻¹, is too near zero to tell whether the crystal would distort.", "The remaining notes are on the crystal's structure and ground state.", "Its volume ends 7% smaller than in the measured structure from which it began.", "Learned potentials relaxed some other structures of this formula and put them higher, and DFT didn't calculate them, so one may still be lower."]}, "run_times": {"this_property": ["r²SCAN+rVV10 finite-difference Γ-point phonons with their ground state (56 atoms, 24 k-points): 6.7 min on 16 vCPUs (Intel Xeon).", "r²SCAN DFPT permittivity and Born charges with their ground state (56 atoms, 24 k-points, further k-points of its own for the field's response): 17 s on 16 vCPUs (AMD EPYC).", "r²SCAN+rVV10 single point with band energies, 2 runs (56 atoms, 24 k-points): 42 s (bands at 49 k-points) and 98 s (bands at 105 k-points) on 16 vCPUs (Intel Xeon).", "Together these used 2.5 vCPU-hours."]}}